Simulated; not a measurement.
{"formula": "Cs2LiVS4", "space_group": "Fddd", "property": "band gap", "method": {"name": "HSE06, without phonons or spin–orbit coupling, but for the values that name the coupling", "program": "dft", "known_error": "We have no test on such crystals, and in our tests on other compounds of early transition metals HSE06 was usually wider than the measured gap, mostly an edge of absorption, by 0.4 to 1.0 eV."}, "notes": ["The remaining notes are on the crystal's structure and ground state.", "A crystal with this formula and space group has been made, but this one began from another, predicted structure, and needn't have the same arrangement of atoms."], "structure": {"origin_choice": 2, "cell": {"a": 5.76, "b": 13.563, "c": 24.167}, "sites": [["Cs", "16g", 0.125, 0.125, 0.3005], ["Li", "8a", 0.125, 0.125, 0.125], ["V", "8b", 0.125, 0.125, 0.625], ["S", "32h", 0.0949, 0.2836, 0.8247]], "relaxed_in": "r²SCAN+rVV10", "starting_structure": "a calculated one from the Alexandria database"}, "values": {"band_gap_eV": 2.54, "gap_type": "direct", "valence_top_at": "Γ", "conduction_bottom_at": "Γ", "least_direct_gap_eV": 2.54, "band_gap_with_spin_orbit_eV": 2.54}, "ground_state": {"method": "r²SCAN+rVV10", "program": "dft", "energy_above_hull_meV_per_atom": 19, "band_gap_eV": 1.77, "magnetic_order": "none"}, "notes_on_the_results": {"notes": ["Spin–orbit coupling doesn't change the gap in r²SCAN on this structure, and so is taken not to change HSE06's.", "The remaining notes are on the crystal's structure and ground state.", "The crystal lies 19 meV per atom above another structure of this formula, a measured one (COD 1535637) in space group Fddd too but with its atoms arranged differently."]}, "run_times": {"this_property": ["HSE06 single point with band energies (16 atoms, 30 k-points, bands at 5 k-points): 27 s on 32 vCPUs (Intel Xeon).", "r²SCAN single point, 2 runs (16 atoms): 14 s (20 k-points) and 36 s (80 k-points) on 4 vCPUs (Intel Xeon).", "r²SCAN single point with band energies (16 atoms, 20 k-points, bands at 63 k-points): 27 s on 16 vCPUs (Intel Xeon).", "r²SCAN single point with band energies (16 atoms, 20 k-points, bands at 13 k-points): 23 s on 4 vCPUs (Intel Xeon).", "r²SCAN+SOC single point with band energies (16 atoms, 20 k-points, with a search for the band edges over many further k-points): 32 s on 16 vCPUs (Intel Xeon).", "Together these used 35 vCPU-minutes.", "Of these, the runs added for a study of the band edges with spin–orbit coupling (methods run: r²SCAN, r²SCAN+SOC) used 21 vCPU-minutes.", "A calculation may also rest on runs that weren't added for it."]}}